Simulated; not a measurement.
{"formula": "In2Te3", "space_group": "Imm2", "property": "relaxed structure and ground state", "method": {"name": "revPBE", "program": "dft", "in_general": "The crystal is relaxed with density functional theory in a plane-wave PAW code, using revPBE, a GGA functional, with spin. DFT starts from a learned potential's guess (PET-MAD or PET-OMat) where that lies near the starting structure, and from the starting structure too where the guess goes far. A few collinear magnetic orders are tried wherever a moment survives, and the relaxation keeps the starting symmetry unless such an order lowers it. All this is at 0 K, for perfectly ordered crystals, without zero-point energy, spin–orbit coupling, a Hubbard U or long-range dispersion forces.", "caveats": ["Spin–orbit coupling, which is left out, may narrow or close this gap. In our tests on 257 tellurides, pooled over methods from PBE and r²SCAN to hybrids and G₀W₀, it took 0.2 eV off the gap in the median, and up to 0.6.", "The real crystal is zinc blende with a third of its In sites empty, at random or in a large superstructure. This is a small ordered model of it, in Imm2."]}, "structure": {"cell": {"a": 4.524, "b": 13.696, "c": 6.602}, "sites": [["In", "4d", 0, 0.1609, 0], ["Te", "2a", 0, 0, 0.2567], ["Te", "4d", 0, 0.3431, 0.2214]], "relaxed_in": "revPBE", "starting_structure": "a calculated one from the Materials Project", "before_relaxation": {"space_group": "Imm2", "cell": {"a": 4.474, "b": 13.414, "c": 6.449}, "sites": [["In", "4d", 0, 0.1613, 0], ["Te", "2a", 0, 0, 0.2669], ["Te", "4d", 0, 0.3476, 0.2166]]}}, "values": {"volume_Å3_per_atom": 40.9, "density_g_per_cm3": 4.97, "formation_energy_eV_per_atom": -0.345, "band_gap_eV": 0.19, "least_direct_gap_eV": 0.26, "magnetic_order": "none"}, "notes_on_the_results": {"notes": ["Relaxed In₂Te₃: space group Imm2, 5 atoms in the primitive cell, 40.90 Å³ per atom, 4.97 g/cm³", "Neighbours: In has 4 Te (1 at 2.78, 1 at 2.89 and 2 at 2.92 Å) [InTe₄ tetrahedron, angles 102 to 112°]. Te1 has 2 In at 2.78 Å (105° apart). Te2 has 3 In (1 at 2.89 and 2 at 2.92 Å).", "Formation energy: −0.345 eV per atom, from tetragonal In (space group I4/mmm) and trigonal Te (space group P3_121).", "Magnetism: no moments survive from a start with parallel spins.", "Band gap (revPBE): 0.19 eV, indirect, from the zone-boundary point k = (0, 1, 0) to Γ. The least direct gap is 0.26 eV, at Γ. Spin–orbit coupling, which is left out, may narrow or close this gap. In our tests on 257 tellurides, pooled over methods from PBE and r²SCAN to hybrids and G₀W₀, it took 0.2 eV off the gap in the median, and up to 0.6. Here k is in the reciprocal axes of the conventional cell."]}, "run_times": {"this_calculation": ["The learned potential PET-MAD, first guess at the structure, which DFT may not use (5 atoms): 16 s on 4 vCPUs (AMD EPYC).", "revPBE single point, 3 runs (5 atoms): from 7 s (72 k-points, light settings) to 23 s (48 k-points, spin-polarised) on 4 vCPUs (Intel Xeon), summing to 45 s.", "revPBE relaxation, 2 runs (5 atoms): 16 s (192 k-points, 2 steps) and 2.3 min (120 k-points, 12 steps) on 4 vCPUs (Intel Xeon).", "revPBE single point with band energies, 2 runs (5 atoms, 120 k-points): 7 s (bands at 14 k-points) and 15 s (bands at 116 k-points) on 4 vCPUs.", "Together these used 16 vCPU-minutes."]}}